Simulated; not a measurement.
{"formula": "ThPb", "space_group": "I4_1/amd", "property": "electron–phonon coupling and superconductivity", "method": {"name": "An attempt at harmonic phonons and their coupling to the electrons by linear response in PBEsol, with spin–orbit coupling", "program": "dft", "known_error": "In our tests on 11 heavy superconductors it gave 0.4 to 3.4 times the measured transition temperatures, and typically 0.8 times."}, "notes": ["The second relaxation has no spin–orbit coupling.", "It's in PBEsol since we don't run r²SCAN's linear response with spin–orbit coupling.", "The remaining notes are on the crystal's structure and ground state.", "A real form can lie above another if it is made at high pressure or temperature. DFT can also misrank two forms, as r²SCAN puts rutile above anatase, and hcp Co above bcc."], "values": {"electron_phonon_coupling_lambda": null, "superconducting_temperature_K": null}, "structure": {"origin_choice": 2, "cell": {"a": 4.682, "c": 11.233}, "sites": [["Th", "4a", 0, 0.75, 0.125], ["Pb", "4b", 0, 0.25, 0.375]], "relaxed_in": "r²SCAN", "starting_structure": "a calculated one from the Materials Project"}, "ground_state": {"method": "r²SCAN", "program": "dft", "energy_above_hull_meV_per_atom": 131, "magnetic_order": "none"}, "notes_on_the_results": {"notes": ["No value is given. Its phonons are real at the calculated wavevectors but come out imaginary between them, as they do in a crystal that is nearly unstable, or on a mesh that is too coarse. One such is 1.1i meV, which may be a real instability or the interpolation's fault. There were 3 runs, in which the phonons' mesh, the k-points and the Fermi surface's mesh stood for supercells of the following widths. At 13, 39 and 105 Å, some phonons came out imaginary between the calculated wavevectors. At 17, 34 and 136 Å, the same happened. At 23, 46 and 139 Å, the same happened. No larger mesh was tried, by our limits on a calculation's memory and time. For the linear response, the crystal was first relaxed again in PBEsol, where its volume is 4.6% smaller and its cell's proportions change by 3%.", "The remaining notes are on the crystal's structure and ground state.", "The crystal lies 131 meV per atom above another structure of this formula, one built by analogy with a form of ThGe, in space group Fm-3m."]}, "run_times": {"this_property": ["PBEsol single point (4 atoms, 75 k-points): 4 s on 4 vCPUs (Intel Xeon).", "PBEsol relaxation (4 atoms, 400 k-points, 5 steps): 10 s on 4 vCPUs (Intel Xeon).", "PBEsol relaxation (4 atoms, 1,944 k-points, 5 steps): 12 s on 16 vCPUs (Intel Xeon).", "PBEsol+SOC DFPT electron–phonon coupling with its ground state, Boltzmann resistivity and Eliashberg equations, completed despite an imaginary phonon, 3 runs (4 atoms): from 53 min (256 k-points, 32-point q-mesh, 16,384-point fine k- and q-mesh) to 12 h (600 k-points, 75-point q-mesh, 16,200-point fine k- and q-mesh) on 60 vCPUs (Intel Xeon), summing to 15 h.", "Together these used 895 vCPU-hours."]}}